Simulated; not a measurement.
{"material": "La₂Ni₃ on 3C-SiC(110)", "family": "contacts to silicon carbide", "design": {"semiconductor": "3C-SiC", "face": "(110)", "contact": "La2Ni3"}, "name": "La₂Ni₃ on 3C-SiC(110)", "semiconductor": "3C-SiC", "semiconductor_face": "(110)", "contact": "La2Ni3", "contact_structure": "relaxed from COD 1540869", "contact_space_group": "Cmce", "spin": "none, so any magnetic order is left out", "terminating_element": null, "segregated_element": null, "method": "Periodic cells of alternating semiconductor and contact, each with two interfaces and its own orientation of the contact, which takes the strain. The learned potential PET-MAD chose each cell's endings and arrangement. Our DFT code then relaxed all but the semiconductor's middle in r²SCAN (PAW, 480 eV). A barrier joins r²SCAN's Fermi level to the bulk's HSE06 band edges through the electrostatic potential in that middle, with spin–orbit coupling in the valence edge. It and the interface energy are means of the cell's two interfaces. The interface energy is against the bulk semiconductor and the strained contact, whose strain energy is the learned potential's, at the chemical potentials given, which are in the middle of any range that is left free, and against the pure element for any added atoms. That with no reservoir has each cell at the potentials that favour it least, of those that the two crystals allow. A relaxation has settled once its forces are under 0.12 eV/Å and the next step promises under 0.03 eV, or once they are under 0.35 eV/Å and two steps have gained under 0.03 eV.", "check_against_measurements": {"summary": "This method failed its comparison with measurements on such contacts. Against 8 published barriers of cleanly laid or reacted contacts on bare 6H-SiC, it was 0.39 eV off (root mean square), and 0.18 eV too high on average. Seven more, on oxygen-covered 3C-SiC, were 0.71 eV too low. Over all 15, the difference between two contacts was 0.51 eV off, which is worse than the 0.41 eV of predicting none, and had the right sign in only 12 of 23 pairs that differ by 0.2 eV or more. Most compounds, and interface energies, are unchecked. The calculated gaps are 0.11 to 0.14 eV under the measured ones in Hara's thesis (Kyoto University). So these values are this method's, and aren't known to be a real contact's.", "properties": {}}, "notes": ["every interface is clean and at 0 K; the search lets the outer 3 to 4 Å of each crystal mix, which for a reactive metal can take up most or all of the contact, as that may be only 11 Å thick", "the search is short and can miss the lowest arrangement, and the barriers have no image lowering or band bending", "the k-mesh is shifted to leave out the zone's centre, so states at a band's very edge aren't sampled; a negative barrier means that the Fermi level lies in the band, and its size is rough", "VASP supplied the band edges' small steps from the k-mesh to the true extrema, and the spin–orbit shift"], "electron_barrier_eV": 0.57, "hole_barrier_eV": 1.65, "hse06_band_gap_eV": 2.22, "interface_energy_J_per_m2": 1.36, "interface_energy_with_no_reservoir_J_per_m2": 1.59, "values_are": "means over the cells", "cells_without_a_result": 0, "barrier_standard_error_eV": 0.22, "barrier_standard_error_is": "from these cells' scatter", "chemical_potentials_against_the_elements_eV": {"Si": -0.36, "C": -0.36, "La": -0.34, "Ni": -0.23}, "cells": [{"contact_face": "(110)", "contact_strains_percent": [-1.6, -4.8], "area_angstrom2": 40.2, "formula": "C35La10Ni15Si39", "electron_barrier_eV": 0.36, "hole_barrier_eV": 1.86, "interface_energy_J_per_m2": 1.28, "rough_electron_barriers_at_the_semiconductors_upper_and_lower_faces_from_the_field_in_its_middle_eV": [0.41, 0.31], "k_mesh": [6, 4, 1], "largest_force_eV_per_angstrom": 0.077, "relaxation_settled": true, "thickest_mixed_layer_angstrom": 0.0, "contact_atoms": 25, "contact_atoms_over_3.6_angstrom_from_the_semiconductors": 15, "structure_from_the_learned_potential": {"lattice_angstrom": [[3.079, 4.354, 0.0], [-6.157, 4.354, 0.0], [-2.702, -0.537, 31.607]], "species": ["Ni", "La", "Ni", "Ni", "La", "Ni", "La", "Si", "C", "Si", "Si", "C", "Si", "Si", "C", "C", "Si", "C", "Si", "C", "Si", "C", "Si", "Si", "C", "Si", "C", "Si", "C", "Si", "C", "Si", "C", "Si", "C", "Si", "C", "Si", "C", "Si", "C", "Si", "C", "Si", "C", "Si", "C", "Si", "C", "Si", "C", "Si", "C", "Si", "C", "Si", "C", "Si", "C", "Si", "C", "Si", "C", "Si", "C", "Si", "C", "Si", "C", "Si", "C", "Si", "C", "C", "Si", "Si", "C", "Si", "Si", "C", "Si", "Ni", "La", "Ni", "La", "Ni", "Ni", "La", "Ni", "Ni", "La", "Ni", "La", "Ni", "Ni", "La", "Ni", "La", "Ni"], "cartesian_positions_angstrom": [[-1.57, 3.134, -13.838], [0.982, 4.7, -13.594], [-2.342, 5.435, -13.302], [-3.01, 7.566, -12.353], [0.86, 1.709, -11.76], [-1.375, 4.139, -11.629], [-0.53, 6.797, -11.255], [2.605, 3.908, -10.223], [-1.556, 1.103, -10.075], [0.188, 4.113, -10.066], [-2.717, 4.848, -9.839], [-3.054, 3.298, -8.557], [-1.532, 2.14, -8.53], [-4.57, 6.502, -8.448], [-3.098, 7.659, -8.452], [-0.0, 3.197, -8.434], [-1.61, 6.555, -8.411], [-1.561, 1.096, -6.948], [-3.074, 4.338, -6.935], [-4.606, 5.418, -6.922], [-0.017, 0.027, -6.937], [-1.53, 5.438, -6.91], [0.007, 4.338, -6.926], [-1.539, 6.536, -5.375], [-3.076, 3.262, -5.395], [-4.614, 6.532, -5.385], [-3.081, 7.626, -5.401], [-1.542, 2.173, -5.393], [-0.0, 3.26, -5.389], [-3.079, 4.354, -3.848], [-1.539, 5.442, -3.848], [-6.157, 4.354, -3.848], [-4.618, 5.442, -3.848], [0.0, 4.354, -3.848], [-1.539, 1.088, -3.848], [-1.539, 6.531, -2.309], [-3.079, 3.265, -2.309], [-4.618, 6.531, -2.309], [-3.079, 7.619, -2.309], [-1.539, 2.177, -2.309], [0.0, 3.265, -2.309], [-3.079, 4.354, -0.77], [-1.539, 5.442, -0.77], [-6.157, 4.354, -0.77], [-4.618, 5.442, -0.77], [0.0, 4.354, -0.77], [-1.539, 1.088, -0.77], [-1.539, 6.531, 0.77], [-3.079, 3.265, 0.77], [-4.618, 6.531, 0.77], [-3.079, 7.619, 0.77], [-1.539, 2.177, 0.77], [0.0, 3.265, 0.77], [-3.079, 4.354, 2.309], [-1.539, 5.442, 2.309], [-6.157, 4.354, 2.309], [-4.618, 5.442, 2.309], [0.0, 4.354, 2.309], [-1.539, 1.088, 2.309], [-1.539, 6.531, 3.848], [-3.079, 3.265, 3.848], [-4.618, 6.531, 3.848], [-3.079, 7.619, 3.848], [-1.539, 2.177, 3.848], [0.0, 3.265, 3.848], [-3.061, 4.36, 5.409], [-1.538, 5.473, 5.407], [-6.158, 4.336, 5.384], [-4.615, 5.416, 5.413], [-0.012, 4.359, 5.365], [-1.546, 1.07, 5.359], [-1.508, 2.152, 6.859], [0.011, 3.231, 6.858], [-3.123, 7.62, 6.946], [-1.522, 6.563, 6.978], [-4.623, 6.452, 7.013], [-3.045, 3.278, 7.012], [2.615, 4.519, 8.318], [-0.012, 4.244, 8.406], [-1.394, 5.473, 8.47], [-3.057, 4.545, 8.496], [-4.855, 5.589, 9.187], [-1.758, 2.121, 10.013], [1.075, 3.629, 10.193], [-2.364, 6.985, 10.418], [-3.173, 4.341, 10.894], [-0.769, 4.266, 11.721], [0.903, 1.458, 12.318], [1.562, 4.334, 12.482], [-2.505, 5.268, 13.116], [-3.119, 2.329, 13.238], [-3.232, 7.41, 13.947], [-0.35, 3.74, 14.7], [-0.925, 0.893, 14.762], [-1.86, 6.083, 15.488], [-4.304, 4.615, 15.515], [0.452, 6.156, 16.27], [2.238, 3.35, 17.016], [-0.382, 1.896, 17.029]]}, "structure_relaxed_in_r2scan": {"lattice_angstrom": [[3.079, 4.354, 0.0], [-6.157, 4.354, 0.0], [-2.847, -0.743, 31.728]], "species": ["Ni", "La", "Ni", "Ni", "La", "Ni", "La", "Si", "C", "Si", "Si", "C", "Si", "Si", "C", "C", "Si", "C", "Si", "C", "Si", "C", "Si", "Si", "C", "Si", "C", "Si", "C", "Si", "C", "Si", "C", "Si", "C", "Si", "C", "Si", "C", "Si", "C", "Si", "C", "Si", "C", "Si", "C", "Si", "C", "Si", "C", "Si", "C", "Si", "C", "Si", "C", "Si", "C", "Si", "C", "Si", "C", "Si", "C", "Si", "C", "Si", "C", "Si", "C", "Si", "C", "C", "Si", "Si", "C", "Si", "Si", "C", "Si", "Ni", "La", "Ni", "La", "Ni", "Ni", "La", "Ni", "Ni", "La", "Ni", "La", "Ni", "Ni", "La", "Ni", "La", "Ni"], "cartesian_positions_angstrom": [[-1.496, 3.153, -13.904], [0.999, 4.652, -13.674], [-2.242, 5.462, -13.374], [-2.992, 7.525, -12.337], [0.794, 1.712, -11.801], [-1.39, 4.151, -11.631], [-0.493, 6.72, -11.253], [2.603, 3.873, -10.211], [-1.538, 1.094, -10.081], [0.224, 4.071, -10.072], [-2.798, 4.866, -9.835], [-3.068, 3.301, -8.567], [-1.53, 2.148, -8.534], [-4.562, 6.483, -8.46], [-3.108, 7.668, -8.431], [0.006, 3.199, -8.425], [-1.629, 6.564, -8.407], [-1.566, 1.104, -6.944], [-3.084, 4.334, -6.936], [-4.61, 5.418, -6.912], [-0.021, 0.036, -6.932], [-1.537, 5.436, -6.909], [0.004, 4.339, -6.927], [-1.542, 6.534, -5.377], [-3.078, 3.261, -5.392], [-4.616, 6.532, -5.388], [-3.083, 7.627, -5.397], [-1.544, 2.176, -5.394], [-0.002, 3.261, -5.385], [-3.079, 4.354, -3.848], [-1.539, 5.442, -3.848], [-6.157, 4.354, -3.848], [-4.618, 5.442, -3.848], [0.0, 4.354, -3.848], [-1.539, 1.088, -3.848], [-1.539, 6.531, -2.309], [-3.079, 3.265, -2.309], [-4.618, 6.531, -2.309], [-3.079, 7.619, -2.309], [-1.539, 2.177, -2.309], [0.0, 3.265, -2.309], [-3.079, 4.354, -0.77], [-1.539, 5.442, -0.77], [-6.157, 4.354, -0.77], [-4.618, 5.442, -0.77], [0.0, 4.354, -0.77], [-1.539, 1.088, -0.77], [-1.539, 6.531, 0.77], [-3.079, 3.265, 0.77], [-4.618, 6.531, 0.77], [-3.079, 7.619, 0.77], [-1.539, 2.177, 0.77], [0.0, 3.265, 0.77], [-3.079, 4.354, 2.309], [-1.539, 5.442, 2.309], [-6.157, 4.354, 2.309], [-4.618, 5.442, 2.309], [0.0, 4.354, 2.309], [-1.539, 1.088, 2.309], [-1.539, 6.531, 3.848], [-3.079, 3.265, 3.848], [-4.618, 6.531, 3.848], [-3.079, 7.619, 3.848], [-1.539, 2.177, 3.848], [0.0, 3.265, 3.848], [-3.061, 4.368, 5.402], [-1.537, 5.478, 5.398], [-6.154, 4.343, 5.383], [-4.614, 5.425, 5.406], [-0.009, 4.368, 5.365], [-1.541, 1.076, 5.358], [-1.503, 2.158, 6.871], [0.013, 3.248, 6.863], [-3.125, 7.642, 6.945], [-1.522, 6.582, 6.969], [-4.619, 6.471, 7.009], [-3.041, 3.288, 6.996], [2.647, 4.521, 8.352], [-0.016, 4.279, 8.405], [-1.404, 5.489, 8.451], [-3.056, 4.541, 8.494], [-4.832, 5.618, 9.157], [-1.733, 2.126, 10.031], [1.08, 3.709, 10.203], [-2.359, 6.934, 10.418], [-3.196, 4.326, 10.911], [-0.782, 4.221, 11.807], [0.893, 1.477, 12.296], [1.592, 4.266, 12.515], [-2.572, 5.164, 13.17], [-3.151, 2.238, 13.227], [-3.29, 7.307, 14.029], [-0.365, 3.707, 14.782], [-0.951, 0.815, 14.794], [-1.895, 6.008, 15.545], [-4.398, 4.534, 15.522], [0.434, 6.069, 16.32], [2.215, 3.231, 17.132], [-0.373, 1.778, 17.077]]}}, {"contact_face": "(001)", "contact_strains_percent": [-1.0, -5.6], "area_angstrom2": 67.0, "formula": "C75La18Ni30Si77", "electron_barrier_eV": 0.79, "hole_barrier_eV": 1.43, "interface_energy_J_per_m2": 1.44, "k_mesh": [6, 2, 1], "largest_force_eV_per_angstrom": 0.111, "relaxation_settled": true, "thickest_mixed_layer_angstrom": 0.7, "contact_atoms": 48, "contact_atoms_over_3.6_angstrom_from_the_semiconductors": 30, "structure_from_the_learned_potential": {"lattice_angstrom": [[3.079, 4.354, 0.0], [-9.236, 8.707, 0.0], [4.088, -2.148, 37.29]], "species": ["La", "La", "La", "Ni", "Ni", "Ni", "Ni", "Ni", "Ni", "La", "La", "Si", "La", "Ni", "Ni", "Ni", "C", "C", "Si", "Si", "Si", "C", "Si", "C", "Si", "C", "Si", "C", "Si", "Si", "C", "C", "Si", "C", "Si", "C", "Si", "Si", "C", "C", "C", "Si", "Si", "Si", "C", "C", "C", "Si", "C", "C", "Si", "Si", "C", "C", "Si", "Si", "Si", "C", "Si", "C", "Si", "C", "Si", "C", "Si", "C", "Si", "C", "Si", "C", "Si", "C", "Si", "C", "Si", "C", "Si", "C", "Si", "C", "Si", "C", "Si", "C", "Si", "C", "Si", "C", "Si", "C", "Si", "C", "Si", "C", "Si", "C", "Si", "C", "Si", "C", "Si", "C", "Si", "C", "Si", "C", "Si", "C", "Si", "C", "Si", "C", "Si", "C", "Si", "C", "Si", "C", "Si", "C", "Si", "C", "Si", "C", "Si", "C", "Si", "C", "Si", "C", "Si", "C", "Si", "C", "Si", "C", "C", "Si", "C", "Si", "Si", "Si", "Si", "C", "C", "C", "C", "Si", "C", "Si", "C", "C", "Si", "Si", "C", "Si", "C", "Si", "C", "Si", "C", "Si", "Si", "Si", "C", "C", "Ni", "Ni", "Ni", "La", "La", "Si", "La", "Ni", "Ni", "Ni", "Ni", "Ni", "Ni", "La", "La", "La", "Ni", "Ni", "Ni", "La", "La", "La", "Ni", "Ni", "Ni", "Ni", "Ni", "Ni", "La", "La", "La", "Ni", "Ni", "Ni"], "cartesian_positions_angstrom": [[-0.472, 6.331, -16.692], [-5.526, 6.136, -16.491], [-7.804, 10.58, -16.126], [-1.827, 3.915, -15.734], [-3.955, 8.271, -15.544], [-5.134, 10.429, -15.471], [-2.774, 6.167, -15.498], [-6.306, 12.586, -15.257], [-1.048, 1.725, -15.129], [-6.653, 8.329, -13.714], [0.169, 4.297, -13.687], [-3.922, 9.632, -13.701], [-3.931, 4.302, -13.649], [-3.386, 7.319, -13.389], [-6.053, 11.092, -13.304], [-0.273, 0.599, -12.975], [-6.175, 12.086, -11.625], [-3.054, 3.138, -11.591], [1.509, 2.217, -11.557], [-1.454, 2.158, -11.541], [-1.567, 6.526, -11.504], [0.004, 3.27, -11.48], [-4.645, 6.672, -11.483], [-3.047, 7.62, -11.489], [-4.621, 10.931, -11.463], [-6.192, 7.615, -11.426], [-3.08, 4.282, -10.077], [-4.598, 5.418, -10.063], [0.002, 0.027, -10.042], [-3.079, 8.735, -10.036], [-1.558, 5.379, -10.023], [-7.688, 9.814, -10.014], [0.011, 4.345, -10.001], [-4.638, 9.789, -9.995], [-6.178, 8.718, -9.982], [1.541, 5.429, -9.982], [-4.609, 6.53, -8.489], [-1.552, 6.516, -8.485], [-3.078, 7.627, -8.491], [-6.148, 11.986, -8.49], [-3.09, 3.249, -8.488], [1.542, 2.195, -8.471], [-1.538, 2.176, -8.461], [-4.618, 10.896, -8.455], [-6.153, 7.619, -8.446], [-0.001, 3.27, -8.447], [-4.616, 5.442, -6.945], [-3.084, 4.344, -6.945], [-1.547, 5.437, -6.937], [-7.691, 9.802, -6.932], [-3.078, 8.707, -6.94], [0.003, 0.007, -6.938], [-4.617, 9.796, -6.926], [1.539, 5.443, -6.921], [-0.0, 4.356, -6.921], [-6.155, 8.708, -6.917], [-4.617, 10.885, -5.387], [-6.156, 7.618, -5.383], [-1.542, 6.528, -5.394], [-3.082, 3.264, -5.394], [-4.617, 6.529, -5.394], [-3.079, 7.621, -5.395], [-7.696, 10.887, -5.39], [-6.155, 11.976, -5.393], [-1.539, 2.178, -5.387], [-0.001, 3.267, -5.383], [-6.157, 8.708, -3.848], [-4.618, 9.796, -3.848], [-3.079, 4.354, -3.848], [-1.539, 5.442, -3.848], [-3.079, 8.708, -3.848], [-4.618, 5.442, -3.848], [-9.236, 8.708, -3.848], [-7.696, 9.796, -3.848], [0.0, 4.354, -3.848], [1.539, 5.442, -3.848], [-4.618, 10.884, -2.309], [-6.157, 7.619, -2.309], [-1.539, 6.531, -2.309], [-3.079, 3.265, -2.309], [-4.618, 6.531, -2.309], [-3.079, 7.619, -2.309], [-7.696, 10.884, -2.309], [-6.157, 11.973, -2.309], [-1.539, 2.177, -2.309], [0.0, 3.265, -2.309], [-6.157, 8.708, -0.77], [-4.618, 9.796, -0.77], [-3.079, 4.354, -0.77], [-1.539, 5.442, -0.77], [-3.079, 8.708, -0.77], [-4.618, 5.442, -0.77], [-9.236, 8.708, -0.77], [-7.696, 9.796, -0.77], [0.0, 4.354, -0.77], [1.539, 5.442, -0.77], [-4.618, 10.884, 0.77], [-6.157, 7.619, 0.77], [-1.539, 6.531, 0.77], [-3.079, 3.265, 0.77], [-4.618, 6.531, 0.77], [-3.079, 7.619, 0.77], [-7.696, 10.884, 0.77], [-6.157, 11.973, 0.77], [-1.539, 2.177, 0.77], [0.0, 3.265, 0.77], [-6.157, 8.708, 2.309], [-4.618, 9.796, 2.309], [-3.079, 4.354, 2.309], [-1.539, 5.442, 2.309], [-3.079, 8.708, 2.309], [-4.618, 5.442, 2.309], [-9.236, 8.708, 2.309], [-7.696, 9.796, 2.309], [0.0, 4.354, 2.309], [1.539, 5.442, 2.309], [-4.618, 10.884, 3.848], [-6.157, 7.619, 3.848], [-1.539, 6.531, 3.848], [-3.079, 3.265, 3.848], [-4.618, 6.531, 3.848], [-3.079, 7.619, 3.848], [-7.696, 10.884, 3.848], [-6.157, 11.973, 3.848], [-1.539, 2.177, 3.848], [0.0, 3.265, 3.848], [-6.156, 8.71, 5.397], [-4.614, 9.798, 5.39], [-3.077, 4.351, 5.397], [-1.536, 5.44, 5.4], [-3.077, 8.706, 5.382], [-4.617, 5.44, 5.386], [-9.236, 8.707, 5.384], [-7.697, 9.795, 5.38], [-0.004, 4.343, 5.402], [1.532, 5.438, 5.391], [-6.16, 11.972, 6.908], [-4.616, 6.538, 6.918], [-3.074, 7.616, 6.91], [1.54, 2.171, 6.921], [-4.617, 10.898, 6.929], [-1.553, 2.159, 6.94], [-1.53, 6.528, 6.947], [-0.013, 3.245, 6.942], [-3.076, 3.273, 6.949], [-6.149, 7.626, 6.947], [-7.694, 9.776, 8.439], [-3.1, 8.714, 8.449], [-4.638, 5.433, 8.457], [-9.226, 8.692, 8.461], [-4.612, 9.809, 8.472], [1.521, 5.372, 8.473], [-3.078, 4.38, 8.498], [-6.155, 8.727, 8.5], [-1.518, 5.419, 8.523], [-0.002, 4.279, 8.529], [-3.115, 7.615, 9.897], [-4.62, 6.576, 9.927], [-6.157, 11.971, 9.939], [-1.567, 6.677, 9.942], [-3.039, 3.264, 9.954], [-1.566, 2.156, 9.958], [-7.613, 10.856, 10.0], [-4.651, 10.922, 10.012], [0.023, 3.126, 10.031], [-6.178, 7.728, 10.087], [-6.453, 9.289, 11.449], [-6.068, 6.727, 11.764], [-0.337, 7.322, 11.85], [-0.854, 4.3, 12.058], [-9.059, 8.63, 12.16], [-3.945, 5.271, 12.144], [-3.616, 8.339, 12.199], [-7.212, 10.438, 13.594], [-6.312, 8.217, 13.731], [0.302, 6.183, 13.94], [-5.167, 6.046, 13.917], [-3.968, 3.925, 14.01], [1.194, 3.925, 14.162], [-4.763, 10.568, 14.704], [-2.353, 6.083, 14.865], [-0.532, 2.051, 15.146], [-0.163, 4.857, 15.993], [-2.426, 8.986, 15.855], [-7.438, 9.109, 15.729], [2.192, 3.245, 16.702], [-3.253, 3.416, 16.848], [-5.109, 7.502, 16.419], [0.641, 1.201, 17.803], [-1.621, 5.48, 17.889], [-3.582, 9.869, 17.83], [-0.49, 3.344, 17.884], [-2.68, 7.652, 18.001], [-7.581, 7.712, 17.8], [0.991, 5.481, 19.002], [-4.277, 5.562, 19.283], [-5.962, 9.631, 19.005], [0.89, 2.646, 19.76], [-1.352, 6.883, 19.895], [-6.532, 6.919, 20.02]]}, "structure_relaxed_in_r2scan": {"lattice_angstrom": [[3.079, 4.354, 0.0], [-9.236, 8.707, 0.0], [4.07, -2.168, 37.415]], "species": ["La", "La", "La", "Ni", "Ni", "Ni", "Ni", "Ni", "Ni", "La", "La", "Si", "La", "Ni", "Ni", "Ni", "C", "C", "Si", "Si", "Si", "C", "Si", "C", "Si", "C", "Si", "C", "Si", "Si", "C", "C", "Si", "C", "Si", "C", "Si", "Si", "C", "C", "C", "Si", "Si", "Si", "C", "C", "C", "Si", "C", "C", "Si", "Si", "C", "C", "Si", "Si", "Si", "C", "Si", "C", "Si", "C", "Si", "C", "Si", "C", "Si", "C", "Si", "C", "Si", "C", "Si", "C", "Si", "C", "Si", "C", "Si", "C", "Si", "C", "Si", "C", "Si", "C", "Si", "C", "Si", "C", "Si", "C", "Si", "C", "Si", "C", "Si", "C", "Si", "C", "Si", "C", "Si", "C", "Si", "C", "Si", "C", "Si", "C", "Si", "C", "Si", "C", "Si", "C", "Si", "C", "Si", "C", "Si", "C", "Si", "C", "Si", "C", "Si", "C", "Si", "C", "Si", "C", "Si", "C", "Si", "C", "C", "Si", "C", "Si", "Si", "Si", "Si", "C", "C", "C", "C", "Si", "C", "Si", "C", "C", "Si", "Si", "C", "Si", "C", "Si", "C", "Si", "C", "Si", "Si", "Si", "C", "C", "Ni", "Ni", "Ni", "La", "La", "Si", "La", "Ni", "Ni", "Ni", "Ni", "Ni", "Ni", "La", "La", "La", "Ni", "Ni", "Ni", "La", "La", "La", "Ni", "Ni", "Ni", "Ni", "Ni", "Ni", "La", "La", "La", "Ni", "Ni", "Ni"], "cartesian_positions_angstrom": [[-0.44, 6.329, -16.658], [-5.458, 6.176, -16.454], [-7.817, 10.608, -16.121], [-1.848, 3.88, -15.754], [-3.935, 8.281, -15.558], [-5.132, 10.396, -15.468], [-2.785, 6.138, -15.535], [-6.282, 12.573, -15.279], [-1.029, 1.69, -15.18], [-6.672, 8.337, -13.679], [0.096, 4.367, -13.635], [-3.912, 9.609, -13.684], [-3.895, 4.336, -13.657], [-3.309, 7.321, -13.392], [-5.996, 11.082, -13.303], [-0.355, 0.554, -13.006], [-6.176, 12.078, -11.6], [-3.048, 3.141, -11.604], [1.524, 2.232, -11.542], [-1.446, 2.156, -11.537], [-1.581, 6.545, -11.5], [0.013, 3.27, -11.486], [-4.652, 6.665, -11.481], [-3.072, 7.617, -11.47], [-4.631, 10.955, -11.423], [-6.191, 7.62, -11.421], [-3.072, 4.282, -10.076], [-4.6, 5.413, -10.057], [0.002, 0.031, -10.026], [-3.084, 8.737, -10.03], [-1.557, 5.383, -10.02], [-7.691, 9.817, -10.004], [0.014, 4.348, -10.0], [-4.641, 9.794, -9.981], [-6.18, 8.726, -9.972], [1.545, 5.433, -9.975], [-4.61, 6.532, -8.484], [-1.552, 6.522, -8.485], [-3.082, 7.627, -8.487], [-6.149, 11.989, -8.478], [-3.09, 3.253, -8.486], [1.541, 2.198, -8.461], [-1.54, 2.182, -8.458], [-4.619, 10.902, -8.444], [-6.153, 7.622, -8.445], [-0.002, 3.272, -8.447], [-4.619, 5.439, -6.942], [-3.085, 4.345, -6.942], [-1.546, 5.436, -6.939], [-7.692, 9.799, -6.928], [-3.08, 8.705, -6.936], [0.002, 0.007, -6.927], [-4.616, 9.796, -6.924], [1.541, 5.445, -6.92], [0.001, 4.357, -6.921], [-6.154, 8.708, -6.913], [-4.615, 10.886, -5.384], [-6.155, 7.619, -5.381], [-1.544, 6.528, -5.394], [-3.082, 3.263, -5.392], [-4.617, 6.531, -5.392], [-3.078, 7.621, -5.393], [-7.697, 10.887, -5.387], [-6.154, 11.972, -5.389], [-1.539, 2.179, -5.384], [-0.002, 3.268, -5.384], [-6.157, 8.708, -3.848], [-4.618, 9.796, -3.848], [-3.079, 4.354, -3.848], [-1.539, 5.442, -3.848], [-3.079, 8.708, -3.848], [-4.618, 5.442, -3.848], [-9.236, 8.708, -3.848], [-7.696, 9.796, -3.848], [0.0, 4.354, -3.848], [1.539, 5.442, -3.848], [-4.618, 10.884, -2.309], [-6.157, 7.619, -2.309], [-1.539, 6.531, -2.309], [-3.079, 3.265, -2.309], [-4.618, 6.531, -2.309], [-3.079, 7.619, -2.309], [-7.696, 10.884, -2.309], [-6.157, 11.973, -2.309], [-1.539, 2.177, -2.309], [0.0, 3.265, -2.309], [-6.157, 8.708, -0.77], [-4.618, 9.796, -0.77], [-3.079, 4.354, -0.77], [-1.539, 5.442, -0.77], [-3.079, 8.708, -0.77], [-4.618, 5.442, -0.77], [-9.236, 8.708, -0.77], [-7.696, 9.796, -0.77], [0.0, 4.354, -0.77], [1.539, 5.442, -0.77], [-4.618, 10.884, 0.77], [-6.157, 7.619, 0.77], [-1.539, 6.531, 0.77], [-3.079, 3.265, 0.77], [-4.618, 6.531, 0.77], [-3.079, 7.619, 0.77], [-7.696, 10.884, 0.77], [-6.157, 11.973, 0.77], [-1.539, 2.177, 0.77], [0.0, 3.265, 0.77], [-6.157, 8.708, 2.309], [-4.618, 9.796, 2.309], [-3.079, 4.354, 2.309], [-1.539, 5.442, 2.309], [-3.079, 8.708, 2.309], [-4.618, 5.442, 2.309], [-9.236, 8.708, 2.309], [-7.696, 9.796, 2.309], [0.0, 4.354, 2.309], [1.539, 5.442, 2.309], [-4.618, 10.884, 3.848], [-6.157, 7.619, 3.848], [-1.539, 6.531, 3.848], [-3.079, 3.265, 3.848], [-4.618, 6.531, 3.848], [-3.079, 7.619, 3.848], [-7.696, 10.884, 3.848], [-6.157, 11.973, 3.848], [-1.539, 2.177, 3.848], [0.0, 3.265, 3.848], [-6.157, 8.712, 5.39], [-4.614, 9.796, 5.387], [-3.076, 4.348, 5.394], [-1.54, 5.441, 5.402], [-3.078, 8.706, 5.377], [-4.615, 5.434, 5.381], [-9.237, 8.708, 5.382], [-7.698, 9.795, 5.38], [-0.006, 4.344, 5.4], [1.531, 5.436, 5.392], [-6.16, 11.979, 6.908], [-4.62, 6.542, 6.9], [-3.077, 7.618, 6.907], [1.539, 2.179, 6.917], [-4.62, 10.903, 6.918], [-1.554, 2.166, 6.937], [-1.532, 6.532, 6.944], [-0.013, 3.248, 6.942], [-3.081, 3.272, 6.944], [-6.151, 7.629, 6.938], [-7.693, 9.785, 8.435], [-3.105, 8.724, 8.431], [-4.644, 5.437, 8.437], [-9.224, 8.702, 8.458], [-4.614, 9.815, 8.46], [1.519, 5.381, 8.473], [-3.086, 4.382, 8.485], [-6.157, 8.736, 8.481], [-1.523, 5.412, 8.515], [0.004, 4.28, 8.526], [-3.117, 7.619, 9.879], [-4.631, 6.592, 9.882], [-6.149, 11.978, 9.942], [-1.576, 6.671, 9.937], [-3.071, 3.266, 9.925], [-1.582, 2.184, 9.955], [-7.608, 10.861, 10.0], [-4.638, 10.941, 9.99], [0.027, 3.139, 10.05], [-6.177, 7.722, 10.055], [-6.519, 9.25, 11.458], [-6.02, 6.722, 11.749], [-0.249, 7.331, 11.846], [-0.821, 4.342, 12.076], [-9.128, 8.675, 12.112], [-3.936, 5.257, 12.122], [-3.621, 8.345, 12.132], [-7.183, 10.41, 13.593], [-6.278, 8.21, 13.716], [0.288, 6.159, 13.969], [-5.162, 6.032, 13.912], [-3.97, 3.934, 14.012], [1.188, 3.888, 14.185], [-4.743, 10.584, 14.646], [-2.363, 6.119, 14.84], [-0.49, 2.022, 15.074], [-0.184, 4.842, 16.009], [-2.416, 8.998, 15.896], [-7.416, 9.089, 15.752], [2.181, 3.265, 16.696], [-3.202, 3.362, 16.777], [-5.128, 7.5, 16.516], [0.623, 1.208, 17.826], [-1.596, 5.489, 17.93], [-3.568, 9.872, 17.909], [-0.48, 3.345, 17.922], [-2.662, 7.661, 18.02], [-7.572, 7.732, 17.869], [0.989, 5.492, 19.113], [-4.214, 5.44, 19.371], [-6.008, 9.705, 19.111], [0.875, 2.638, 19.825], [-1.358, 6.869, 19.965], [-6.471, 6.902, 20.044]]}}], "notes_on_the_results": {"notes": ["the search could add or remove atoms at the chemical potentials given, as if from a reservoir, and the interface energy includes what that gained; had the two crystals been their only source, with pure elements left over, the same cells would give 1.59 J/m², or less if those elements reacted in turn"]}, "run_times": ["structure search with the learned potential PET-MAD, 2 runs (99 to 200 atoms): 406 to 611 s each on 16 vCPUs (Intel Xeon).", "r²SCAN relaxation in our DFT code, 2 runs (99 to 200 atoms): 99 to 226 s each on 16 vCPUs (Intel Xeon).", "r²SCAN single point in our DFT code (99 atoms): 643 s on 16 vCPUs (Intel Xeon).", "r²SCAN single point in our DFT code (200 atoms): 379 s on 16 vCPUs (Intel Xeon)."]}